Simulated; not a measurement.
{"formula": "SrBi2Al2O7", "space_group": "R32", "property": "electronic permittivity and Born charges", "method": {"name": "HSE06 perturbation theory, with the ions held, on the structure from r²SCAN", "program": "dft", "known_error": "In our tests of HSE06 on 19 crystals without moments, the electronic permittivity was typically 2% from the measured one, and at worst 35% too low."}, "notes": ["The indices and the reflectance, at normal incidence, hold well below the gap and above the vibrations, and the polarisability is by Clausius and Mossotti's relation. A single permittivity is a mean over directions, and the single index and the reflectance follow from the mean electronic permittivity. The principal indices are listed lowest first, and the birefringence is their spread.", "Tensors have x along a and y in the plane of a and b, and a Born tensor is that of the atom at its site's listed position, with a row for each direction of the field. An element's sites are numbered in the structure's order.", "The structure's stability wasn't tested in HSE06.", "The values leave out spin–orbit coupling.", "The remaining notes are on the crystal's structure and ground state.", "With spin–orbit coupling a gap in r²SCAN is usually too narrow, so it needn't be nearer the real one than the gap without."], "values": {"electronic_permittivity": 3.3, "refractive_index": 1.82, "principal_refractive_indices": [1.725, 1.863, 1.863], "birefringence": 0.138, "reflectance_below_the_gap": 0.084, "electronic_polarisability_Å3_per_formula_unit": 20.6, "electronic_permittivity_tensor": [[3.47, 0, 0], [0, 3.47, 0], [0, 0, 2.97]], "born_charges_e": [{"site": "Sr", "mean": 2.69, "tensor": [[2.43, 0, 0], [0, 2.43, 0], [0, 0, 3.22]]}, {"site": "Bi", "mean": 2.85, "tensor": [[3.21, 0.05, 0], [-0.05, 3.21, 0], [0, 0, 2.12]]}, {"site": "Al", "mean": 2.55, "tensor": [[2.84, 0.49, 0], [-0.49, 2.84, 0], [0, 0, 1.97]]}, {"site": "O1", "mean": -1.99, "tensor": [[-1.9, 0, 0], [0, -1.9, 0], [0, 0, -2.16]]}, {"site": "O2", "mean": -1.91, "tensor": [[-2.59, -0.52, 0.67], [-0.31, -1.62, -0.1], [0.4, -0.2, -1.54]]}]}, "structure": {"cell": {"a": 5.433, "c": 23.368}, "sites": [["Sr", "3a", 0, 0, 0], ["Bi", "6c", 0, 0, 0.2178], ["Al", "6c", 0, 0, 0.4254], ["O", "3b", 0, 0, 0.5], ["O", "18f", 0.0094, 0.3777, 0.0681]], "relaxed_in": "r²SCAN", "starting_structure": "a calculated one from the Open Quantum Materials Database"}, "ground_state": {"method": "r²SCAN", "program": "dft", "energy_above_hull_meV_per_atom": 63, "magnetic_order": "none"}, "notes_on_the_results": {"notes": ["The remaining notes are on the crystal's structure and ground state.", "Without spin–orbit coupling, a wide gap in r²SCAN of an oxide of Bi is typically within about 10% of the measured edge of absorption."]}, "run_times": {"this_property": ["HSE06 single point (12 atoms, 16 k-points): 9 s on 16 vCPUs (AMD EPYC).", "HSE06 DFPT permittivity and Born charges with their ground state (12 atoms, 16 k-points, further k-points of its own for the field's response): 20 s on 16 vCPUs (AMD EPYC).", "Together these used 7.7 vCPU-minutes."]}}